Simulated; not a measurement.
{"formula": "V2FeNi9", "space_group": "P4/mmm", "property": "relaxed structure and formation energy", "method": {"name": "r²SCAN", "program": "dft", "known_error": "On magnetic metals in our tests, it missed measured formation enthalpies by 0.08 eV per atom and volumes by 2% on average. Its competing phases and elements may have used any of our builds. Put on one zero, their energies agreed within 0.13 meV per atom in nine of ten, but about one magnetic run in fifty ended in another state."}, "notes": ["A learned potential took the relaxation's first steps, and DFT finished it. No distortion of lower symmetry was looked for, except any that an order of spins or orbitals brings, so the crystal may be unstable against one.", "The hull is built from a list of measured and predicted phases of these elements, in the same method. Most of those were relaxed by a learned potential and then loosely by DFT, which in a few left the potential's cell as it was.", "In our tests the cohesive energies of 22 transition metals missed by 0.4 eV per atom on average, and a compound carries its elements' errors in proportion.", "The states at the Fermi level are averaged over about 0.1 eV.", "A label such as Ni1 counts that element's sites, in the structure's order.", "The formation energy is relative to bcc V, ferromagnetic bcc Fe and ferromagnetic fcc Ni.", "Our list of phases has no other structure of this formula, so none was compared.", "r²SCAN puts the magnetic metals Cr, Fe and Co too low in energy beside many of their compounds, so one that has been made can seem unstable, most of all where that element is among its competing phases. In our tests, the formation energies of CoSb, Co₂P, Zr₂Co, HfCo₂, FeGe, FeSi and Cr₃Si lay about 0.1 to 0.2 eV per atom above measured ones, but those of Pt's alloys with Cr or Fe (CrPt₃, FePt, FePt₃ and Fe₃Pt) lay about as far below.", "r²SCAN can give a metal moments that are too large, or that the real one lacks, and can choose the wrong order."], "caution": "Some of these results are doubtful; see the notes after them.", "structure": {"cell": {"a": 3.511, "c": 10.605}, "sites": [["V", "2g", 0, 0, 0.3296], ["Fe", "1a", 0, 0, 0], ["Ni", "1c", 0.5, 0.5, 0], ["Ni", "2e", 0, 0.5, 0.5], ["Ni", "2h", 0.5, 0.5, 0.3349], ["Ni", "4i", 0, 0.5, 0.1678]], "relaxed_in": "r²SCAN", "before_relaxation": {"source": "a calculated one from the Alexandria database", "space_group": "P4/mmm", "cell": {"a": 3.551, "c": 10.679}, "sites": [["V", "2g", 0, 0, 0.3294], ["Fe", "1a", 0, 0, 0], ["Ni", "1c", 0.5, 0.5, 0], ["Ni", "2e", 0, 0.5, 0.5], ["Ni", "2h", 0.5, 0.5, 0.3348], ["Ni", "4i", 0, 0.5, 0.168]]}}, "values": {"formation_energy_eV_per_atom": -0.148, "energy_above_hull_meV_per_atom": 44, "cohesive_energy_eV_per_atom": 4.8, "band_gap_eV": 0.0, "states_at_fermi_level_per_eV_per_atom": 0.69, "unenhanced_sommerfeld_coefficient_mJ_per_K2_per_mol_of_atoms": 1.63, "density_g_per_cm3": 8.72, "volume_Å3_per_atom": 10.89, "magnetic_order": "ferromagnetic", "kind_of_order_is_decided_in_this_method": false, "net_moment_μB_per_formula_unit": 6.14, "dimensions_of_bonding": 3, "is_polar": false, "nearest_neighbours_Å": {"V–Ni": 2.46, "Fe–Ni": 2.48, "Ni–Ni": 2.48}, "neighbours": {"V": "12 Ni (4 at 2.46, 4 at 2.48 and 4 at 2.52 Å) [cuboctahedron]", "Fe": "12 Ni (4 at 2.48 and 8 at 2.50 Å) [cuboctahedron]", "Ni1": "4 Fe at 2.48 Å and 8 Ni at 2.50 Å [cuboctahedron]", "Ni2": "8 Ni at 2.48 Å and 4 V at 2.52 Å [cuboctahedron]", "Ni3": "8 Ni (4 at 2.48 and 4 at 2.49 Å) and 4 V at 2.48 Å [cuboctahedron]", "Ni4": "2 V at 2.46 Å, 8 Ni (4 at 2.48, 2 at 2.49 and 2 at 2.50 Å) and 2 Fe at 2.50 Å [cuboctahedron]"}, "shortest_distances_of_other_pairs_Å": {"V–Fe": 3.5, "V–V": 3.51, "Fe–Fe": 3.51}, "lowest_mixture_of_other_formulas": [{"formula": "VNi3", "space_group": "I4/mmm", "share_of_atoms": 0.667, "formation_energy_eV_per_atom": -0.223, "structure_is_from": "the Materials Project"}, {"formula": "FeNi3", "space_group": "Pm-3m", "share_of_atoms": 0.333, "formation_energy_eV_per_atom": -0.13, "structure_is_from": "the Materials Project"}], "energy_above_that_mixture_meV_per_atom": 44}, "notes_on_the_results": {"notes": ["The magnetic order is undecided, since the lowest states are too close to rank with confidence."]}, "run_times": {"relaxation_and_ground_state": ["The learned potential PET-OMat, first guess at the structure, which DFT may not use (12 atoms): 10 s on 4 vCPUs (Intel Xeon).", "r²SCAN single point, 8 runs (12 atoms): from 11 s (324 k-points, light settings) to 34 s (400 k-points, spin-polarised, light settings) on 4 vCPUs, summing to 2.8 min.", "r²SCAN single point, 10 runs (spin-polarised): from 14 s (12 atoms, 726 k-points) to 1.8 min (48 atoms, 196 k-points) on 16 vCPUs (AMD EPYC), summing to 6.4 min.", "r²SCAN relaxation (12 atoms, 288 k-points, spin-polarised, 6 steps): 17 s on 16 vCPUs (AMD EPYC).", "r²SCAN single point (24 atoms, 192 k-points, spin-polarised, light settings): 32 s on 16 vCPUs (AMD EPYC).", "r²SCAN single point with band energies (12 atoms, 784 k-points, bands at 164 k-points, spin-polarised): 23 s on 16 vCPUs (AMD EPYC).", "Together these used 2.2 vCPU-hours."]}}